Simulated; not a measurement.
{"formula": "Na2B8O13", "space_group": "P2_1/c", "property": "relaxed structure and ground state", "method": {"name": "B3LYP", "program": "dft", "in_general": "The crystal is relaxed with density functional theory in a plane-wave PAW code, using B3LYP, a hybrid functional that was fitted to molecules, with a fifth of exact exchange, with spin. DFT starts from a learned potential's guess (PET-MAD or PET-OMat) where that lies near the starting structure, and from the starting structure too where the guess goes far. A few collinear magnetic orders are tried wherever a moment survives, and the relaxation keeps the starting symmetry unless such an order lowers it. All this is at 0 K, for perfectly ordered crystals, without zero-point energy, spin–orbit coupling, a Hubbard U or long-range dispersion forces. Here r²SCAN relaxes each crystal first and searches its magnetic orders. B3LYP then relaxes it again on a coarser k-mesh, and its energy is corrected to the usual mesh by the change that r²SCAN shows between the two. In HSE06, where we tested it, that leaves an error of about 2 meV per atom in an insulator, and up to 20 in a metal. Where both functionals give a crystal no moments and a gap of over 0.15 eV, and r²SCAN shows that the coarser mesh displaces its structure, that is corrected in the same way."}, "values": {"volume_Å3_per_atom": 11.2, "density_g_per_cm3": 2.19, "formation_energy_eV_per_atom": -2.634, "band_gap_eV": 7.37, "least_direct_gap_eV": 7.37, "magnetic_order": "none"}, "structure": {"cell": {"a": 8.652, "b": 18.042, "c": 6.617, "beta": 93.99}, "sites": [["Na", "4e", 0.0568, 0.1399, 0.4331], ["Na", "4e", 0.4013, 0.6018, 0.462], ["B", "4e", 0.0005, 0.6753, 0.5051], ["B", "4e", 0.1981, 0.0811, 0.9542], ["B", "4e", 0.2035, 0.0116, 0.6081], ["B", "4e", 0.2561, 0.2134, 0.9324], ["B", "4e", 0.2543, 0.5071, 0.755], ["B", "4e", 0.2421, 0.7444, 0.9825], ["B", "4e", 0.3057, 0.6094, 1.0012], ["B", "4e", 0.4949, 0.2061, 0.4491], ["O", "4e", 0.0538, 0.1073, 0.0401], ["O", "4e", 0.0967, 0.2288, 0.9215], ["O", "4e", 0.161, 0.0634, 0.7398], ["O", "4e", 0.1494, 0.6939, 0.4672], ["O", "4e", 0.1881, 0.0335, 0.4044], ["O", "4e", 0.1928, 0.6738, 0.9847], ["O", "4e", 0.2537, 0.5581, 0.1535], ["O", "4e", 0.2688, 0.0194, 0.0656], ["O", "4e", 0.3116, 0.1447, 0.9579], ["O", "4e", 0.3411, 0.2231, 0.4161], ["O", "4e", 0.3131, 0.5756, 0.8017], ["O", "4e", 0.3992, 0.7385, 0.4943], ["O", "4e", 0.4587, 0.6362, 0.0753]], "relaxed_in": "B3LYP", "starting_structure": "a measured one from the Crystallography Open Database", "before_relaxation": {"space_group": "P2_1/c", "cell": {"a": 8.429, "b": 17.796, "c": 6.542, "beta": 96.49}, "sites": [["Na", "4e", 0.0367, 0.1374, 0.4181], ["Na", "4e", 0.4234, 0.5994, 0.459], ["B", "4e", 0.0231, 0.6733, 0.5148], ["B", "4e", 0.1859, 0.0818, 0.9384], ["B", "4e", 0.199, 0.0115, 0.5938], ["B", "4e", 0.2327, 0.216, 0.9183], ["B", "4e", 0.2561, 0.5058, 0.7429], ["B", "4e", 0.2626, 0.7448, 0.9731], ["B", "4e", 0.3181, 0.6079, 0.9918], ["B", "4e", 0.4724, 0.2023, 0.4463], ["O", "4e", 0.0363, 0.1046, 0.0232], ["O", "4e", 0.0693, 0.2287, 0.9068], ["O", "4e", 0.1474, 0.0622, 0.7236], ["O", "4e", 0.171, 0.691, 0.4608], ["O", "4e", 0.1824, 0.0334, 0.3888], ["O", "4e", 0.2062, 0.6745, 0.969], ["O", "4e", 0.2563, 0.5578, 0.1435], ["O", "4e", 0.2702, 0.0218, 0.0526], ["O", "4e", 0.2964, 0.148, 0.9417], ["O", "4e", 0.3143, 0.2179, 0.403], ["O", "4e", 0.3257, 0.573, 0.7921], ["O", "4e", 0.4237, 0.7405, 0.4891], ["O", "4e", 0.4761, 0.6324, 0.0766]]}}, "measured": ["The calculation began from the structure of COD 8103738 (Zeitschrift fuer Kristallographie (149,1979-) 217 444 2002)."], "notes_on_the_results": {"notes": ["Relaxed Na₂B₈O₁₃: space group P2_1/c, 92 atoms in the primitive cell, 11.20 Å³ per atom, 2.19 g/cm³", "Neighbours: Na1 has 7 O at 2.25 to 3.08 Å [1 more O at 3.24 Å]. Na2 has 7 O at 2.46 to 2.74 Å [1 more O at 3.24 Å]. B1, B3, B4, B5, B6 and B8 have 3 O at 1.34 to 1.40 Å. B2 and B7 have 4 O at 1.45 to 1.52 Å. O1, O2, O3, O8, O11 and O12 have 2 B at 1.34 to 1.48 Å (117 to 136° apart) and 1 Na at 2.40 to 2.66 Å. O4, O10 and O13 have 2 B at 1.34 to 1.46 Å (123 to 137° apart) and 1 Na at 2.71 to 2.89 Å. O5 has 2 B at 1.39 and 1.40 Å (121° apart) and 1 Na at 2.25 Å. O6 and O9 have 2 B (1 at 1.34 and 1 at 1.51 to 1.52 Å) (118 to 122° apart) and 1 Na at 2.34 to 2.62 Å. O7 has 2 B at 1.36 and 1.46 Å (123° apart) and 2 Na at 2.46 and 3.08 Å. The shortest Na–B distance is 2.85 Å.", "Formation energy: −2.634 eV per atom, from bcc Na (space group Im-3m), α-rhombohedral B (space group R-3m) and O₂ molecules.", "Magnetism: no moments.", "r²SCAN had relaxed the crystal to 10.45 Å³ per atom.", "Band gap (B3LYP): 7.37 eV, direct, at Γ. On this structure r²SCAN's gap is 5.97 eV, and direct."]}, "run_times": {"this_calculation": ["The learned potential PET-MAD, first guess at the structure, which DFT may not use (92 atoms): 47 s on 4 vCPUs (AMD EPYC).", "r²SCAN single point, 4 runs (92 atoms): from 12 s (6 k-points) to 42 s (12 k-points, spin-polarised) on 16 vCPUs, summing to 1.9 min.", "r²SCAN relaxation (92 atoms, 12 k-points, 7 steps): 67 s on 16 vCPUs (Intel Xeon).", "B3LYP relaxation (92 atoms, 6 k-points, 9 steps): 4.3 min on 32 vCPUs (Intel Xeon).", "r²SCAN single point with band energies, 2 runs (92 atoms, 12 k-points): 26 s (bands at 5 k-points) and 53 s (bands at 34 k-points) on 16 vCPUs (Intel Xeon).", "B3LYP single point (92 atoms, 6 k-points): 50 s on 32 vCPUs (Intel Xeon).", "Together these used 3.9 vCPU-hours."]}}